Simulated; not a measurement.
{"material": "amorphous As₂₃Se₆₆Te₁₁", "family": "selector and phase-change alloys", "design": {"base": "Se", "second": "As", "second_percent": 23, "third": "Te", "third_percent": 11, "fourth": null, "fourth_percent": 0}, "nominal_atomic_percent": {"As": 23.0, "Se": 66.0, "Te": 11.0}, "method": "One cell of this glass, which learned potentials quenched from the melt and DFT then relaxed. One cell's values scatter about the glass's. The melts were cooled under a load, which was chosen to bring six trial glasses near their measured densities. So fast a quench leaves more disorder than a real glass has, and the composition may really crystallise or unmix. VASP then calculated the cells in r²SCAN+rVV10 at one k-point, without spin. A cell counts as relaxed if no force is over 0.15 eV/Å. A learned potential proposes how the ions follow a strain or a field, and directions in which it slides are pinned. That can leave one cell's modulus a fifth too high. The moduli are Voigt's averages, an upper bound. Neighbours are counted within 0.4 Å of the sum of their covalent radii but not across four-membered rings, and their means are over the atoms. The mean bond length averages each kind of bond's median. The formation energy is from the elements' crystals and molecules, whose runs had their own cutoff and k-meshes, with no correction. The electrons' responses are plain r²SCAN's. The spectrum is of independent electrons on a finer mesh, with the empty bands raised by HSE06's shift. Tauc's line is fitted where α is 100,000 to 400,000 per cm. The index is at 1550 nm, from that spectrum alone. The index leaves out the defects' absorption, below the Tauc gap or under 0.25 eV in r²SCAN. A nearly gapless cell's index can be a fifth from the others'.", "check_against_measurements": {"summary": "Against measurements on chalcogenide films and glasses, this method's mean error, and its root-mean-square error in a change, were: density 3% low and 4% (32 cases, and 1 with no value); Young's modulus 14% low and 20% (32 cases); index 7% high and 11% (18 cases); dielectric constant κ 4% high and 24% (8 cases, and 2 with no value); Tauc gap 22% low and 29% (27 cases). Over amorphous materials of all sorts, they were 1% high and 2% for 50 bond lengths, and 1% high and 13% for 53 coordination numbers. Between like materials the Tauc gap did no better than predicting no change. There were too few cases to judge dielectric constant κ. No formation energy or thermal conductivity was compared.", "properties": {"density": {"bar": "met", "least_change_taken_as_resolved": "10%"}, "Young's modulus": {"bar": "missed, with an error in a change of 20%, against a bar of 13% and 44% for predicting no change", "least_change_taken_as_resolved": "22%"}, "refractive index": {"bar": "missed, with an error in a change of 11%, against a bar of 3.5% and 22% for predicting no change", "least_change_taken_as_resolved": "13%"}, "mean bond length": {"bar": "missed, with an error in a change of 2.7% among films, against a bar of 2% and 22% for predicting no change", "least_change_taken_as_resolved": "4%"}, "mean coordination number": {"bar": "missed, with an error in a change of 13% (15% among films), against a bar of 10% and 69% for predicting no change", "least_change_taken_as_resolved": "17%"}}, "failed": {"Tauc gap, between like materials": "an error in a change of 29%, against a bar of 9% and 24% for predicting no change"}}, "atoms_in_the_cell": {"As": 22, "Se": 64, "Te": 11}, "density_g_per_cm3": 4.488, "youngs_modulus_gpa": 13.145, "mean_coordination": 2.247, "mean_bond_length_angstrom": 2.45, "formation_energy_ev_per_atom": 0.029, "refractive_index": 2.96, "tauc_gap_ev": 1.302, "bulk_modulus_gpa": 11.153, "shear_modulus_gpa": 5.042, "electronic_dielectric_constant": 8.64, "hse06_gap_between_levels_at_gamma_ev": 0.734, "failures": ["It gave no ions' response. The learned potential, which proposes the ions' moves, kept sliding into other minima."], "structure_from_the_learned_potential": {"cubic_cell_side_angstrom": 14.389, "positions_angstrom": {"As": [[2.219, 8.039, 13.33], [4.512, 2.278, 2.606], [8.889, 1.328, 9.293], [11.961, 12.053, 8.528], [14.343, 7.57, 3.608], [10.675, 14.252, 4.916], [1.002, 1.49, 9.795], [8.575, 8.002, 3.593], [10.784, 13.277, 1.467], [8.612, 6.093, 13.506], [4.235, 4.818, 13.044], [9.904, 3.613, 6.171], [4.703, 7.248, 10.717], [9.261, 10.185, 10.382], [7.519, 4.26, 10.45], [4.526, 13.545, 3.094], [12.257, 6.427, 12.365], [3.779, 14.148, 10.516], [3.218, 10.408, 5.215], [2.705, 5.164, 3.794], [4.671, 10.79, 11.086], [2.628, 9.024, 1.97]], "Se": [[7.343, 8.287, 1.471], [2.639, 14.07, 4.584], [13.855, 11.651, 10.107], [6.736, 10.702, 7.972], [2.83, 12.232, 11.615], [7.832, 10.818, 12.26], [8.899, 1.505, 6.764], [5.978, 3.759, 1.222], [1.952, 5.802, 1.591], [2.009, 2.927, 8.17], [7.286, 6.507, 4.918], [12.043, 11.487, 0.465], [13.373, 0.033, 13.035], [10.974, 9.417, 11.847], [5.132, 6.914, 13.474], [6.452, 12.394, 11.155], [12.994, 8.965, 5.018], [13.109, 7.507, 14.332], [9.401, 12.782, 6.368], [2.208, 11.087, 3.122], [4.214, 4.891, 10.649], [10.077, 12.433, 9.958], [12.164, 3.614, 7.126], [5.237, 4.972, 7.454], [11.016, 6.817, 9.076], [13.121, 5.429, 3.79], [6.658, 1.646, 9.78], [2.333, 14.26, 8.555], [12.159, 12.379, 12.695], [14.089, 2.607, 1.358], [5.989, 3.144, 13.348], [5.403, 9.96, 4.313], [12.308, 0.087, 8.357], [2.599, 1.514, 11.677], [2.476, 8.245, 10.95], [8.833, 12.278, 2.578], [6.099, 0.879, 3.759], [3.764, 0.494, 1.193], [9.645, 9.179, 7.087], [9.469, 10.657, 5.295], [13.694, 4.232, 10.102], [14.217, 5.007, 12.264], [6.865, 14.388, 14.342], [11.997, 12.76, 3.502], [0.056, 9.201, 13.415], [0.218, 1.798, 3.469], [3.373, 9.978, 14.281], [0.943, 5.041, 8.647], [7.148, 4.15, 4.255], [12.809, 0.105, 6.085], [10.865, 3.055, 4.015], [4.633, 8.139, 3.064], [10.842, 5.073, 13.761], [9.77, 3.57, 9.881], [4.492, 10.644, 8.596], [7.475, 4.984, 8.129], [10.571, 6.887, 2.84], [11.688, 8.956, 2.854], [9.958, 1.888, 13.585], [7.37, 8.41, 7.496], [8.372, 6.579, 11.195], [9.066, 8.374, 14.256], [3.78, 12.629, 6.057], [1.805, 6.971, 5.147]], "Te": [[4.363, 7.356, 7.868], [12.026, 6.17, 6.802], [11.799, 1.662, 11.864], [0.951, 11.233, 8.044], [9.043, 13.893, 13.087], [0.558, 3.949, 4.906], [6.821, 12.1, 1.06], [1.939, 3.528, 0.44], [0.262, 8.612, 7.489], [8.808, 3.542, 2.476], [12.56, 8.89, 9.715]]}}, "structure_relaxed_by_dft": {"cubic_cell_side_angstrom": 14.421, "positions_angstrom": {"As": [[2.457, 7.967, 13.51], [4.017, 2.212, 2.226], [7.938, 1.117, 8.872], [11.694, 12.558, 8.376], [0.031, 7.379, 3.958], [10.521, 14.186, 4.655], [1.115, 1.568, 9.322], [8.966, 8.094, 3.226], [10.539, 12.63, 1.361], [8.789, 5.727, 13.252], [3.945, 4.492, 12.532], [9.473, 3.611, 5.921], [5.033, 7.321, 11.017], [9.104, 11.049, 10.443], [7.057, 4.138, 10.19], [4.304, 13.606, 3.131], [12.478, 6.68, 12.368], [3.75, 0.088, 10.9], [3.658, 10.431, 5.293], [2.569, 4.4, 4.315], [4.981, 11.331, 11.665], [2.81, 8.833, 2.227]], "Se": [[7.42, 7.695, 1.409], [2.427, 13.954, 4.722], [13.609, 11.819, 9.796], [6.431, 11.003, 7.949], [2.95, 12.527, 12.108], [8.241, 11.677, 12.627], [8.516, 1.45, 6.432], [5.509, 3.51, 0.708], [2.126, 5.515, 2.196], [2.31, 3.186, 8.021], [7.903, 6.755, 4.872], [12.073, 10.953, 0.54], [13.963, 13.755, 13.227], [10.669, 9.494, 11.489], [5.228, 6.383, 13.294], [6.633, 13.127, 11.682], [13.474, 8.743, 5.655], [13.556, 7.254, 0.029], [9.322, 12.793, 6.281], [2.3, 10.9, 3.33], [4.128, 5.219, 10.213], [10.383, 13.093, 10.297], [11.55, 3.566, 7.178], [5.4, 5.472, 6.936], [11.034, 6.581, 9.209], [13.056, 5.276, 3.994], [5.807, 2.1, 9.015], [2.734, 14.29, 8.715], [12.491, 11.936, 12.872], [13.884, 2.896, 1.203], [5.515, 2.637, 12.955], [5.736, 10.05, 4.137], [12.171, 0.456, 8.003], [2.136, 1.786, 11.549], [2.917, 8.587, 11.255], [8.669, 11.41, 2.331], [5.623, 1.111, 3.748], [3.494, 0.243, 1.023], [9.994, 9.374, 7.485], [10.088, 10.631, 5.588], [13.77, 3.999, 10.049], [14.409, 5.288, 11.914], [7.572, 0.615, 1.153], [11.847, 12.614, 3.386], [0.324, 9.127, 13.714], [14.168, 1.629, 3.124], [3.784, 9.683, 0.21], [0.49, 4.809, 8.127], [7.103, 4.726, 3.829], [12.709, 0.037, 5.772], [10.597, 3.01, 3.831], [4.726, 8.036, 3.53], [11.131, 4.936, 13.281], [9.148, 2.88, 10.001], [4.481, 11.213, 9.233], [7.455, 5.324, 8.043], [10.941, 6.895, 2.453], [12.327, 8.728, 3.047], [11.078, 1.565, 0.123], [7.023, 8.714, 8.111], [8.39, 6.3, 11.008], [8.768, 8.05, 13.957], [3.99, 12.767, 6.016], [2.041, 6.299, 5.608]], "Te": [[4.603, 7.798, 7.716], [11.973, 6.051, 6.786], [12.584, 1.34, 12.517], [1.036, 11.298, 8.124], [8.746, 1.346, 13.433], [0.147, 3.391, 5.01], [6.809, 12.595, 1.042], [1.795, 3.65, 0.475], [0.696, 8.598, 7.777], [8.872, 4.037, 2.199], [12.141, 8.904, 9.427]]}}, "run_times": ["melt and quench on a learned NEP in LAMMPS, and an anneal on PET-MAD-S 1.6, 6 runs (97 to 103 atoms): 967 to 1,170 s each on 4 vCPUs (AMD EPYC).", "r²SCAN+rVV10 relaxation in VASP, 6 runs (97 to 103 atoms): 521 to 3,585 s each on 16 vCPUs (AMD EPYC, Intel Xeon).", "r²SCAN response to a field in VASP, 4 runs (97 to 103 atoms): 1,386 to 2,740 s each on 16 vCPUs (AMD EPYC, Intel Xeon).", "r²SCAN+rVV10 force constants in VASP, with no result: 264 s on 16 vCPUs (AMD EPYC).", "r²SCAN+rVV10 elastic constants in VASP, 6 runs (97 to 103 atoms): 690 to 1,752 s each on 16 vCPUs (AMD EPYC, Intel Xeon).", "HSE06 levels in VASP, 4 runs (97 to 103 atoms): 193 to 280 s each on 16 vCPUs (AMD EPYC, Intel Xeon).", "r²SCAN optical spectrum in VASP, 4 runs (97 to 103 atoms): 451 to 831 s each on 16 vCPUs (AMD EPYC, Intel Xeon).", "r²SCAN+rVV10 force constants in VASP, 2 runs (103 atoms): 629 to 776 s each on 16 vCPUs (AMD EPYC)."]}